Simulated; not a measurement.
{"formula": "Rb4Zr6CCl18", "space_group": "C2/m", "property": "effective masses", "method": {"name": "r²SCAN+rVV10 without spin–orbit coupling or phonons, as the bare bands' conductivity masses, averaged over each edge's carriers at 300 K", "program": "The DFT code and BoltzTraP2 26.3.1"}, "notes": ["A carrier's mass is the harmonic mean over directions.", "The distance to the next band is the least at one k-point, among the states within 0.1 eV of the edge.", "A density-of-states mass gives the effective density of states at 300 K, and can lie under the conductivity mass where a band isn't parabolic.", "Coordinates of k are in the reciprocal axes of the conventional cell.", "The remaining notes are on the crystal's structure and ground state.", "The gap of a halide in r²SCAN+rVV10 is typically 25 to 35% too narrow, by our tests."], "caution": "Some of these results are doubtful; see the notes after them.", "structure": {"cell": {"a": 10.628, "b": 16.841, "c": 9.65, "beta": 115.7}, "sites": [["Rb", "8j", 0.0995, 0.3398, 0.3133], ["Zr", "4i", 0.1165, 0, 0.8473], ["Zr", "8j", 0.1475, 0.0959, 0.1522], ["C", "2a", 0, 0, 0], ["Cl", "4g", 0, 0.2131, 0], ["Cl", "4i", 0.2509, 0, 0.6808], ["Cl", "4i", 0.3293, 0, 0.3351], ["Cl", "8j", 0.0333, 0.1074, 0.3326], ["Cl", "8j", 0.1852, 0.2944, 0.672], ["Cl", "8j", 0.2067, 0.3928, 0.9992]], "relaxed_in": "r²SCAN+rVV10", "starting_structure": "a calculated one from the Materials Project"}, "values": {"electron_mass_mₑ": 14, "electron_masses_by_direction_mₑ": {"at 16° from the normal to the bc plane": 8.1, "along b": 16, "at 16° from c": 33}, "electron_density_of_states_mass_mₑ": 9.2, "effective_density_of_conduction_states_at_300_K_per_cm3": 7e+20, "conduction_bottom_at": "near k = (0.32, 0.92, −0.4)", "distance_to_the_next_conduction_band_eV": 0.86, "hole_mass_mₑ": 17, "hole_masses_by_direction_mₑ": {"at 7° from c": 9.2, "at 7° from the normal to the bc plane": 24, "along b": 39}, "hole_density_of_states_mass_mₑ": 11, "effective_density_of_valence_states_at_300_K_per_cm3": 9.7e+20, "valence_top_at": "Γ", "distance_to_the_next_valence_band_eV": 0.0}, "ground_state": {"method": "r²SCAN+rVV10", "program": "dft", "energy_above_hull_meV_per_atom": 0, "magnetic_order": "none"}, "notes_on_the_results": {"on_the_method": {"known_error": "We have no test on bands as narrow as its electrons' and holes', whose masses depend strongly on the functional, and whose real carriers often hop as small polarons."}}, "run_times": {"this_property": ["r²SCAN+rVV10 single point with band energies, 5 runs (29 atoms, 20 k-points): from 14 s (bands at 1 k-point) to 1.8 min (bands at 320 k-points) on 16 vCPUs (AMD EPYC), summing to 4.2 min.", "BoltzTraP2, band interpolation and Boltzmann transport (29 atoms, 4 bands, 135 irreducible k-points): 3 s on 4 vCPUs (Intel Xeon).", "Together these used 67 vCPU-minutes."]}}